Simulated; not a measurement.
{"material": "amorphous SiO₂/largely crystalline HfO₂ with an oxide layer of 75% Dy and 25% Ge", "family": "dipole layers between amorphous silica and largely crystalline hafnia", "design": {"dopant": "Ge", "codopant": "Dy", "share": 75}, "added_cations_1e14_per_cm2": {"Dy": 5.44, "Ge": 1.81}, "method": "Learned potentials made this structure. NEP89 quenched the two films, and PET-MAD relaxed them, and then, with every mass set to 25 u, melted the middle of the stack at 5000 K, held it at 3200 K for 4.5 ps, cooled it to 1400 K in 9 ps and then to 100 K, and relaxed it. r²SCAN in our DFT code at 500 eV (PAW, Γ point, dipole correction) then relaxed it for up to 12 steps, towards 0.12 eV/Å. Atoms tagged 0 stayed where the potentials put them, and those tagged 2 moved as one body. The undoped stacks' and crystalline oxides' values were calculated beforehand in our DFT code, with the same PAW files. A threshold shift is the vacuum step of a blank, which is the same stack with a layer of HfO₂, less this stack's. The learned potential is poor for open 4f shells, so it melted Y in place of Dy, and only the DFT relaxation tells the two apart. There Dy is trivalent, with its 4f electrons held in the core, so their levels are left out of the gap.", "check_against_measurements": "This method missed its check: for six elements, differences between mean shifts were 0.32 V off, where 0.25 was allowed and predicting no change gives 0.44. That supports a large change's direction, and not its size. The other quantities are unchecked. Measured with Dy alone, in other stacks: about −0.25 V from a 1 nm cap, of which an unknown share reached the interface (Van Elshocht et al., Journal of Vacuum Science and Technology B 27, 209, 2009). No measured shift was compared for Ge.", "limits": "There is no silicon channel, gate metal or fixed charge, and the layer was put at the interface by hand. The potentials have no explicit long-range electrostatics. PET-MAD's energies favour large dipoles more than r²SCAN's do, so it probably exaggerates differences between layers. The slab's free faces can set its gap. The melt's height is fixed by an assumed volume for each oxide, which the added thickness mostly repeats.", "note": "This is one small glass. Its step scatters from glass to glass by 0.6 to 1.2 V, depending on the layer, so only the mean of many is a prediction. A state's shares are as our DFT code divides it among the atoms, and another division would give other shares.", "caution": "Some of these results are doubtful; see the notes after them.", "zero_of_the_shifts": "The blank only adds HfO₂ to HfO₂, which should shift nothing, yet its vacuum step lies 0.26 ± 0.05 V from that of the stack with no layer, for an unknown cause. So the zero of these shifts is unsure by about that much, and those from the blank were mostly more negative than the measured ones.", "threshold_shift_of_all_cells_V": {"mean": -0.312, "standard_error": 0.073, "cells": 125, "mean_from_the_stack_with_no_layer": -0.043}, "r2SCAN": {"vacuum_step_hafnia_less_silica_eV": -1.347, "slab_gap_eV": 3.852, "highest_filled_state_shares": {"O": 0.95, "Si": 0.0, "Hf": 0.04, "Dy": 0.01, "Ge": 0.0}, "lowest_empty_state_shares": {"O": 0.41, "Si": 0.0, "Hf": 0.59, "Dy": 0.0, "Ge": 0.0}, "threshold_shift_V": 0.431, "largest_force_left_eV_per_angstrom": 0.041, "dopants": {"Dy": {"effective_coordination_number": 4.58, "oxygen_bond_angstrom": 2.221, "share_of_its_oxygens_on_Si": 0.61, "share_of_its_oxygens_on_Hf": 0.48}, "Ge": {"effective_coordination_number": 3.95, "oxygen_bond_angstrom": 1.758, "share_of_its_oxygens_on_Si": 0.12, "share_of_its_oxygens_on_Hf": 0.88}}, "Si_O_Si_bridges": 40, "oxygens_on_one_Si": 16, "O_O_bonds": 0}, "structure_from_the_learned_potentials": {"cell_angstrom": [10.5, 10.5, 30.0], "elements": "O O O O O O O O O O Si O O Si O Si O Si Si Si O O Si O Si Si O O O O O O O O O Si Si Si Si O O O O Si Si Si Si O O O O O O Si O Si Si Si O Si Si O O O Si O O O O O O O O O Hf O O Hf O O O O Hf Hf O Hf Hf O O O O O O O Hf Hf Hf O O O Hf O O O O Hf O O O O O Hf Hf O O O O Hf O O O Hf Hf O O Hf Hf O O O Hf O Hf O O Hf Hf O Hf O Hf O O O O Dy O Dy Ge O Ge O Dy O Dy O O O Dy O O O O O Dy", "tags": "111111010110011001101100110001111110100000001100101011010100010101000000212212122222111121121111122112211112221212222211212122112222211111212211111111111111111111111", "positions_angstrom": [[7.554, 6.387, 13.553], [4.766, 7.049, 13.641], [9.691, 10.108, 11.342], [1.433, 0.438, 10.214], [0.933, 3.89, 13.635], [0.48, 7.387, 15.983], [4.453, 9.65, 7.149], [10.095, 4.926, 11.401], [8.537, 1.467, 6.701], [8.41, 6.961, 11.069], [4.419, 5.757, 12.698], [7.376, 3.233, 5.388], [0.946, 4.693, 7.389], [2.394, 4.237, 14.205], [5.85, 0.285, 11.088], [6.876, 3.673, 9.311], [5.668, 2.308, 6.913], [7.612, 0.769, 14.664], [1.667, 2.009, 10.631], [7.638, 4.477, 6.428], [7.618, 4.598, 10.406], [6.958, 2.122, 9.789], [7.037, 1.801, 6.173], [3.736, 7.984, 9.208], [10.339, 3.647, 12.439], [10.46, 10.304, 9.931], [4.227, 7.091, 6.802], [0.634, 2.072, 6.981], [2.06, 8.692, 7.283], [9.436, 8.233, 13.156], [5.282, 4.37, 12.789], [4.32, 6.125, 11.092], [6.82, 10.034, 15.465], [0.397, 2.412, 11.568], [7.002, 8.8, 12.755], [10.15, 5.696, 7.413], [8.113, 7.537, 12.563], [1.544, 3.213, 7.719], [5.978, 0.838, 9.56], [6.539, 0.26, 5.796], [0.088, 8.867, 9.115], [5.784, 6.479, 8.778], [7.687, 3.846, 7.927], [4.573, 2.698, 8.039], [5.689, 9.374, 11.95], [4.878, 7.137, 9.972], [0.469, 8.68, 7.533], [9.09, 5.178, 6.288], [5.657, 8.282, 10.773], [5.279, 3.87, 8.953], [4.462, 9.82, 12.923], [10.352, 9.984, 6.757], [3.05, 2.194, 11.404], [9.954, 9.786, 12.954], [9.738, 0.863, 8.888], [9.724, 6.588, 16.613], [5.798, 6.813, 7.171], [8.962, 5.563, 10.425], [4.536, 1.378, 8.994], [9.944, 0.983, 7.287], [3.575, 8.362, 7.619], [8.968, 3.358, 13.168], [6.461, 5.6, 6.342], [2.89, 5.436, 13.209], [6.073, 9.755, 7.012], [7.994, 1.709, 15.971], [9.519, 5.755, 8.906], [6.605, 8.215, 6.86], [3.15, 3.108, 7.378], [6.627, 10.364, 8.428], [1.504, 2.949, 9.306], [10.481, 7.232, 7.016], [4.656, 1.33, 22.795], [3.503, 3.041, 14.376], [1.154, 8.052, 24.185], [1.151, 9.306, 22.602], [7.8, 7.391, 19.656], [6.403, 5.467, 23.084], [3.283, 2.614, 20.179], [1.156, 6.58, 22.797], [6.402, 4.092, 24.555], [8.15, 9.308, 22.602], [9.903, 5.469, 23.085], [4.656, 2.8, 24.186], [2.784, 9.018, 15.886], [1.274, 3.175, 20.566], [8.3, 3.497, 17.017], [9.588, 5.295, 20.858], [8.153, 6.583, 22.794], [10.124, 8.069, 20.596], [6.432, 5.222, 20.894], [1.157, 4.054, 22.605], [2.593, 8.027, 20.772], [6.405, 9.882, 21.006], [1.082, 3.919, 17.213], [1.233, 9.586, 20.318], [9.773, 1.112, 18.913], [2.905, 1.652, 24.612], [2.903, 4.093, 24.563], [2.722, 9.641, 18.746], [7.994, 3.704, 20.392], [9.899, 1.654, 24.612], [2.905, 6.904, 24.612], [6.352, 2.621, 20.667], [1.262, 1.322, 19.561], [6.264, 6.236, 18.668], [8.284, 7.138, 16.289], [6.403, 9.344, 24.56], [8.154, 1.335, 22.786], [4.654, 6.582, 22.793], [2.524, 2.574, 17.355], [9.901, 0.218, 23.085], [4.858, 3.854, 20.519], [6.402, 6.901, 24.611], [9.903, 6.903, 24.611], [4.66, 9.307, 22.6], [4.651, 4.055, 22.604], [2.903, 0.218, 23.085], [0.291, 9.711, 18.383], [8.22, 10.237, 18.797], [1.153, 1.33, 22.802], [4.492, 9.292, 20.453], [4.655, 8.052, 24.184], [9.792, 2.659, 20.418], [2.904, 9.345, 24.554], [8.153, 2.802, 24.181], [3.323, 1.191, 18.678], [10.194, 2.487, 17.381], [8.154, 4.06, 22.599], [6.408, 1.651, 24.609], [8.153, 8.052, 24.186], [9.902, 4.095, 24.556], [6.406, 0.215, 23.084], [3.078, 5.263, 20.87], [7.868, 4.837, 18.612], [1.623, 8.441, 17.33], [8.238, 9.236, 20.5], [4.832, 7.346, 19.748], [1.154, 2.803, 24.189], [2.979, 0.073, 21.028], [2.904, 5.465, 23.089], [9.898, 9.345, 24.557], [9.855, 0.046, 20.892], [5.675, 6.948, 16.997], [8.944, 0.24, 13.854], [4.422, 3.766, 16.572], [6.59, 1.716, 13.777], [4.574, 1.913, 12.799], [9.459, 6.66, 19.792], [4.885, 4.711, 18.647], [3.134, 6.672, 19.798], [5.014, 0.015, 18.986], [2.765, 8.61, 13.875], [6.67, 4.115, 15.962], [7.187, 4.16, 13.81], [7.95, 2.284, 18.607], [2.45, 6.798, 18.219], [9.788, 4.912, 16.41], [6.532, 7.751, 15.203], [1.016, 9.748, 13.325], [10.17, 6.711, 18.216], [4.924, 1.952, 17.472], [2.31, 4.754, 15.765], [1.164, 4.388, 19.09], [6.608, 0.599, 17.58]]}, "structure_after_r2SCAN": {"cell_angstrom": [10.5, 10.5, 30.0], "elements": "O O O O O O O O O O Si O O Si O Si O Si Si Si O O Si O Si Si O O O O O O O O O Si Si Si Si O O O O Si Si Si Si O O O O O O Si O Si Si Si O Si Si O O O Si O O O O O O O O O Hf O O Hf O O O O Hf Hf O Hf Hf O O O O O O O Hf Hf Hf O O O Hf O O O O Hf O O O O O Hf Hf O O O O Hf O O O Hf Hf O O Hf Hf O O O Hf O Hf O O Hf Hf O Hf O Hf O O O O Dy O Dy Ge O Ge O Dy O Dy O O O Dy O O O O O Dy", "tags": "111111010110011001101100110001111110100000001100101011010100010101000000212212122222111121121111122112211112221212222211212122112222211111212211111111111111111111111", "positions_angstrom": [[7.57, 6.356, 13.388], [4.777, 6.923, 13.502], [9.679, 10.099, 11.288], [1.449, 0.422, 10.166], [0.913, 3.848, 13.618], [0.589, 7.384, 15.624], [4.453, 9.65, 7.149], [10.059, 4.89, 11.417], [8.537, 1.467, 6.701], [8.448, 6.99, 10.961], [4.387, 5.661, 12.546], [7.376, 3.233, 5.388], [0.946, 4.693, 7.389], [2.4, 4.225, 14.067], [5.842, 0.233, 11.056], [6.876, 3.673, 9.311], [5.668, 2.308, 6.913], [7.64, 0.76, 14.475], [1.675, 1.985, 10.604], [7.638, 4.477, 6.428], [7.61, 4.596, 10.421], [6.954, 2.124, 9.802], [7.037, 1.801, 6.173], [3.736, 7.984, 9.208], [10.325, 3.586, 12.422], [10.468, 10.303, 9.904], [4.227, 7.091, 6.802], [0.634, 2.072, 6.981], [2.06, 8.692, 7.283], [9.482, 8.198, 13.067], [5.226, 4.266, 12.609], [4.255, 6.054, 10.967], [6.824, 10.049, 15.285], [0.405, 2.371, 11.543], [7.046, 8.796, 12.684], [10.15, 5.696, 7.413], [8.155, 7.534, 12.458], [1.544, 3.213, 7.719], [5.978, 0.838, 9.56], [6.539, 0.26, 5.796], [0.088, 8.867, 9.115], [5.784, 6.479, 8.778], [7.687, 3.846, 7.927], [4.573, 2.698, 8.039], [5.701, 9.328, 11.908], [4.861, 7.111, 9.941], [0.469, 8.68, 7.533], [9.09, 5.178, 6.288], [5.665, 8.198, 10.781], [5.279, 3.87, 8.953], [4.461, 9.728, 12.874], [10.352, 9.984, 6.757], [3.061, 2.163, 11.356], [9.994, 9.751, 12.871], [9.738, 0.863, 8.888], [9.815, 6.614, 16.267], [5.798, 6.813, 7.171], [8.968, 5.55, 10.411], [4.536, 1.378, 8.994], [9.944, 0.983, 7.287], [3.575, 8.362, 7.619], [8.982, 3.242, 13.169], [6.461, 5.6, 6.342], [2.84, 5.378, 13.011], [6.073, 9.755, 7.012], [8.03, 1.718, 15.75], [9.519, 5.755, 8.906], [6.605, 8.215, 6.86], [3.15, 3.108, 7.378], [6.627, 10.364, 8.428], [1.504, 2.949, 9.306], [10.481, 7.232, 7.016], [4.727, 1.344, 22.461], [3.488, 3.021, 14.26], [1.224, 8.066, 23.85], [1.222, 9.32, 22.267], [7.892, 7.41, 19.319], [6.473, 5.481, 22.75], [3.347, 2.617, 19.877], [1.227, 6.594, 22.463], [6.473, 4.106, 24.22], [8.22, 9.322, 22.268], [9.974, 5.483, 22.75], [4.726, 2.814, 23.852], [2.879, 9.021, 15.653], [1.333, 3.141, 20.278], [8.369, 3.527, 16.708], [9.647, 5.323, 20.527], [8.224, 6.597, 22.46], [10.206, 8.078, 20.258], [6.5, 5.23, 20.562], [1.227, 4.068, 22.27], [2.663, 8.031, 20.476], [6.475, 9.895, 20.667], [1.138, 3.948, 16.956], [1.289, 9.588, 20.008], [9.84, 1.12, 18.575], [2.976, 1.666, 24.278], [2.974, 4.107, 24.229], [2.776, 9.605, 18.452], [8.075, 3.705, 20.072], [9.969, 1.668, 24.278], [2.976, 6.918, 24.278], [6.432, 2.622, 20.355], [1.319, 1.308, 19.255], [6.346, 6.232, 18.412], [8.378, 7.201, 15.998], [6.474, 9.358, 24.226], [8.224, 1.349, 22.452], [4.724, 6.596, 22.459], [2.556, 2.596, 17.084], [9.972, 0.232, 22.751], [4.928, 3.834, 20.212], [6.473, 6.915, 24.277], [9.974, 6.917, 24.276], [4.73, 9.321, 22.265], [4.721, 4.069, 22.269], [2.974, 0.232, 22.75], [0.35, 9.726, 18.046], [8.285, 10.263, 18.486], [1.223, 1.344, 22.467], [4.549, 9.3, 20.136], [4.726, 8.066, 23.85], [9.857, 2.655, 20.117], [2.974, 9.359, 24.219], [8.224, 2.816, 23.846], [3.36, 1.198, 18.378], [10.255, 2.513, 17.076], [8.224, 4.074, 22.264], [6.479, 1.665, 24.275], [8.223, 8.066, 23.851], [9.972, 4.109, 24.222], [6.476, 0.229, 22.75], [3.172, 5.279, 20.559], [7.968, 4.864, 18.303], [1.683, 8.43, 17.051], [8.306, 9.251, 20.17], [4.91, 7.363, 19.449], [1.224, 2.817, 23.854], [3.047, 0.089, 20.697], [2.975, 5.479, 22.755], [9.969, 9.359, 24.223], [9.915, 0.051, 20.569], [5.716, 6.908, 16.744], [8.999, 0.204, 13.759], [4.488, 3.84, 16.344], [6.613, 1.669, 13.571], [4.526, 1.796, 12.787], [9.548, 6.675, 19.443], [4.96, 4.717, 18.37], [3.212, 6.688, 19.499], [5.045, 0.027, 18.674], [2.736, 8.469, 13.7], [6.705, 4.124, 15.687], [7.167, 4.147, 13.552], [8.019, 2.326, 18.311], [2.528, 6.785, 17.923], [9.85, 4.941, 16.095], [6.558, 7.765, 15.003], [1.061, 9.719, 13.198], [10.281, 6.744, 17.872], [4.96, 2.011, 17.229], [2.4, 4.841, 15.586], [1.211, 4.386, 18.834], [6.645, 0.656, 17.332]]}, "notes_on_the_results": {"known_limit": "Where our DFT code holds a lanthanide's 4f shell in the core, it uses pslibrary's PAW files with an added f projector. That projector was set by agreement with VASP, so a repeat in VASP isn't wholly independent. "}, "run_times": ["melt and quench of 2 cells with the learned potential PET-MAD, 64 runs (165 atoms): 2,456 to 5,057 s each on 4 vCPUs (AMD EPYC, Intel Xeon).", "r²SCAN relaxation in our DFT code, 128 runs (165 atoms): 150 to 1,393 s each on 16 vCPUs (AMD EPYC, Intel Xeon).", "HSE06 single point in our DFT code, 3 runs (165 atoms): 461 to 1,679 s each on 16 vCPUs (AMD EPYC, Intel Xeon)."]}